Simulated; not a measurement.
{"formula": "TiNbSi", "space_group": "Pnma", "property": "orbital make-up of the electronic states", "method": {"name": "r²SCAN, with Löwdin's projections of the states", "program": "our DFT code", "known_error": "In our tests on 61 crystals, our DFT code and VASP agreed within 0.05 eV on a centre and 1 point on a share nine times in ten, but another choice of orbitals often changes a share by 10 to 60% of itself, and typically moves a centre by 0.1 eV, or by 0.3 for an early metal's d and 0.7 for a metal's p."}, "notes": ["Our DFT code projects the states on free atoms' orbitals, made orthogonal by Löwdin's method, and our own script averages over energy, so counts and shares are approximate.", "A shell's centre is the mean energy of the middle 80% of its filled states, over all its element's atoms, and its marks are the means around their 10% and 90% points. Its count includes its share of the bonds, so a formally empty shell has one too.", "Energies are from the Fermi level, and states are counted down to −17 eV. A shell may have gaps between its marks, so its centre is a mean and needn't be a level. Weight in a distant band can pull a mark far out, and the centre too.", "Densities of states are of both spins, and are converged to about 5%, except beside narrow peaks and in dips. Those at the Fermi level are averaged over about 0.1 eV, so beside a steep edge they take in its tail.", "The rest of the states lies in shells that aren't named, such as most elements' outer s, or in no orbital, as between the atoms. Most metals' empty p shells aren't projected on, so their neighbours' counts and shares take in part of that weight."], "structure": {"cell": {"a": 6.74, "b": 3.476, "c": 8.347}, "sites": [["Ti", "4c", 0.0495, 0.25, 0.1694], ["Nb", "4c", 0.1346, 0.25, 0.5636], ["Si", "4c", 0.2413, 0.25, 0.8617]], "relaxed_in": "r²SCAN", "starting_structure": "a calculated one from the Alexandria database"}, "values": {"filled_shells": {"Ti 3d": {"electrons_per_atom": 2.9, "centre_eV": -1.37, "lower_mark_eV": -4.1, "upper_mark_eV": -0.3}, "Nb 4d": {"electrons_per_atom": 4.4, "centre_eV": -1.94, "lower_mark_eV": -5.1, "upper_mark_eV": -0.5}, "Si 3p": {"electrons_per_atom": 3.0, "centre_eV": -2.9, "lower_mark_eV": -4.6, "upper_mark_eV": -1.0}}, "states_at_the_fermi_level_per_eV_per_atom": 0.63, "mean_states_per_eV_per_atom_in_ranges_from_the_fermi_level": {"−1.5 to 0 eV": 1.08, "−0.3 to 0 eV": 0.64, "0 to 0.3 eV": 0.47, "0 to 1.5 eV": 0.49}, "shares_at_the_fermi_level_percent": {"Ti 3d": 48, "Nb 4d": 35, "Si 3p": 9, "the rest": 8}, "states_at_the_fermi_level_per_eV_per_atom_of_its_element": {"Ti 3d": 0.91, "Nb 4d": 0.67, "Si 3p": 0.17}}, "ground_state": {"method": "r²SCAN", "program": "our DFT code", "energy_above_hull_meV_per_atom": 78, "magnetic_order": "none"}, "notes_on_the_results": {"notes": ["Within 1.5 eV of the Fermi level the density of states, per eV and atom and averaged over about 0.1 eV, is highest (1.44) at −1.05 eV. It stays above half of that from −1.58 to −0.28 eV, which reaches beyond those 1.5 eV. Within 1.5 eV of the Fermi level it is lowest (0.27) at +0.40 eV.", "The remaining notes are on the crystal's structure and ground state.", "The crystal lies 78 meV per atom above another structure of this formula, one from OQMD in space group P-62m."]}, "run_times": {"this_property": ["Our DFT code, r²SCAN single point with density of states (12 atoms, 300 k-points, 1,520-point k-mesh for the density of states): 28 s on 16 vCPUs (AMD EPYC)."]}}